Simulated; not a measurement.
{"formula": "Mg3HgSe4", "space_group": "P-43m", "property": "point defect", "of": {"defect": "Mg vacancy"}, "method": {"name": "HSE06 supercell at one k-point, with the atoms held where r²SCAN+rVV10 left them after a search in PBEsol, and corrected for its size", "program": "VASP 6.6.1, with our DFT code for the band gap and the permittivities, and pydefect 0.10.1 for the correction", "known_error": "This sort of defect wasn't checked systematically, but donors' levels deeper than 0.1 eV were 0.3 eV from measured ones on average, and anion vacancies' 0.5 eV; it binds localised holes less deeply than our study in r²SCAN, by up to 2 eV in the widest gaps."}, "notes": ["Charges from +4 to −2 were calculated, in a supercell of 48 atoms whose images lie 10.4 Å apart. There, at one mean-value k-point, away from Γ, VASP relaxed 41 defect structures with PBEsol, and then, with r²SCAN+rVV10, the best at each charge that the defect held. A relaxation stops, often at its first step in the second functional, once it is predicted to gain under 4 meV more in the first or 8 meV in the second, and that gain is counted. One that runs out of steps may have up to 50 meV left. The size correction (after Kumagai and Oba) uses a static permittivity of 9.2.", "The remaining notes are on the crystal's structure and ground state.", "The gap in r²SCAN+rVV10 is typically 20 to 30% too narrow, by our tests.", "With spin–orbit coupling a gap in r²SCAN+rVV10 is usually too narrow, so it needn't be nearer the real one than the gap without."], "caution": "Some of these results are doubtful; see the notes after them.", "values": {"host_band_gap_eV": 2.33, "stable_charges": [4, 3, 2, 0, -2], "transition_levels": [{"charges": "+4/+3", "above_valence_band_eV": 0.13, "below_conduction_band_eV": 2.2}, {"charges": "+3/+2", "above_valence_band_eV": 0.15, "below_conduction_band_eV": 2.18}, {"charges": "+2/0", "above_valence_band_eV": 0.72, "below_conduction_band_eV": 1.61}, {"charges": "0/-2", "above_valence_band_eV": 1.3, "below_conduction_band_eV": 1.03}]}, "structure": {"cell": {"a": 5.979}, "sites": [["Mg", "3c", 0, 0.5, 0.5], ["Hg", "1a", 0, 0, 0], ["Se", "4e", 0.2575, 0.2575, 0.2575]], "relaxed_in": "r²SCAN+rVV10", "starting_structure": "a calculated one, made by putting other elements into a structure from the Materials Project or the Crystallography Open Database and relaxing it with the learned potential PET-OMat"}, "ground_state": {"method": "r²SCAN+rVV10", "program": "our DFT code", "energy_above_hull_meV_per_atom": 31, "magnetic_order": "none"}, "notes_on_the_results": {"notes": ["VASP then ran HSE06 on eight of the defect's structures and on the perfect cell, with the atoms held. Those are the states that were stable in r²SCAN or might become so, and the hybrid hasn't tested any other charge. The valence-band top is the perfect cell's highest level, moved by r²SCAN's step from its k-point to the true top, and the gap of 2.3 eV is HSE06's by our DFT code. These values leave out spin–orbit coupling, which narrows the ground state's gap by 0.12 eV.", "As the Fermi level rises through the gap, the defect's charge goes from +4 to +3, then +2, then 0, then −2. (+4/+3) lies 0.13 eV above the valence-band top and 2.20 eV below the conduction-band bottom. (+3/+2) lies 0.15 eV above the valence-band top and 2.18 eV below the conduction-band bottom. (+2/0) lies 0.72 eV above the valence-band top and 1.61 eV below the conduction-band bottom. It takes more than one electron at once (negative U), and there the charge +1 lies 0.36 eV higher. (0/−2) lies 1.30 eV above the valence-band top and 1.03 eV below the conduction-band bottom. It takes more than one electron at once (negative U), and there the charge −1 lies 0.19 eV higher.", "Counting from the valence-band top, the study from r²SCAN+rVV10's energies, in the same gap, has (+3/+2) at 0.17 eV; (+2/0) at 0.62 eV; (0/−1) unsettled at 0.80 eV; (−1/−2) at 1.49 eV. That study's energy at a charge of −1 isn't plain r²SCAN's, whose self-interaction tends to spread a carrier. The trapped hole's energy is taken from its orbital, as calculated in the same structure without that carrier.", "At a charge of −2, its 4 nearest Se (at first 2.56 Å away) move about 0.15 Å inwards. At a charge of 0, its 4 nearest Se (at first 2.56 Å away) move by 0.2 to 0.6 Å inwards, and two Se have formed a bond of 2.44 Å. At a charge of +2, one Se atom nearby moves 2.3 Å, into the empty site, and then has 2 Se at 2.40 Å. At a charge of +3, with one unpaired electron and 89% of the atoms' spin on four Se, one Se atom nearby moves 2.8 Å, into the empty site, and then has 3 Se at 2.49 to 2.57 Å. At a charge of +4, one Se atom nearby moves 2.0 Å towards the site, and then has 2 Se at 2.30 to 2.40 Å, while one other Se atom moves 2.0 Å towards the site, and 4 atoms have between them formed 3 Se–Se bonds of 2.30 to 2.40 Å.", "With self-interaction taken out, the study in r²SCAN traps a hole 1.49 eV from the valence-band top, at a charge of −1. Methods can differ by half an eV or more on such a carrier, even on one structure.", "At a charge of +4 and 0 at least one starting structure didn't settle, or rearranged the whole cell, and is left out. At a charge of 0 or above, the vacancy's holes can bond the anions around it in many ways. So further starting structures brought those anions together, or moved one towards the empty site. The most promising new structures, if any, were also relaxed in r²SCAN+rVV10, and count where it finds them clearly lower. A still lower one isn't ruled out. That near the valence-band top, and at so high a charge, (+4/+3) and (+3/+2) may not lie in the gap at all, given the error of the correction for the cell's size.", "At a charge of +3 it has in effect become Se on Mg's site beside a vacancy of Se. No barrier to that change was calculated, so a plain vacancy may persist, with other levels. Only the nearest neighbours are listed, so longer bonds may be left out.", "The charge +3 is stable by only 0.01 eV, which is within this method's error, so it may not be stable at all.", "Another form of this crystal is 1 meV per atom lower, so this one may be unstable to a distortion that this supercell can't hold."]}, "run_times": {"this_property": ["Our DFT code, r²SCAN single point, 2 runs (8 atoms): 7 s (54 k-points) and 8 s (256 k-points) on 4 vCPUs.", "Our DFT code, r²SCAN single point with band energies, 2 runs (8 atoms, 54 k-points): 6 s (bands at 2 k-points) and 9 s (bands at 19 k-points) on 4 vCPUs.", "Our DFT code, HSE06 single point (8 atoms, 54 k-points): 16 s on 16 vCPUs (AMD EPYC).", "Our DFT code, r²SCAN single point with band energies (8 atoms, 5×5×5 k-mesh, bands at 4 k-points): 8 s on 4 vCPUs (Intel Xeon 6975P-C).", "Our DFT code, r²SCAN DFPT Γ-point phonons, permittivity and Born charges with their ground state (8 atoms, 5×5×5 k-mesh, further k-points of its own for the field's response): 93 s on 4 vCPUs (Intel Xeon 6975P-C).", "pydefect, finite-size charge corrections, 54 runs: 2 to 4 s each on 4 vCPUs, summing to 2.2 min.", "Its runs, timed or not, include those on the perfect crystal, and the semilocal search for the defect's structures."]}}